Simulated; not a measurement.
{"formula": "HfFeRuSn", "space_group": "F-43m", "property": "Bader charges", "method": {"name": "r²SCAN, with Bader's analysis of the density", "program": "our DFT code", "known_error": "In our tests on over 100 crystals, our DFT code's and VASP's mean charges of an element differed by 0.01 e in the median, and by about 0.3 e at most, in perchlorates, where our DFT code's match a calculation with all the electrons."}, "notes": ["A Bader charge is not an oxidation state: in a salt it's usually smaller, and in an alloy it also counts how the atoms share the space.", "Our own script averages the atoms' charges, and gives any maximum of the density on a bond between two like atoms of a non-metal or metalloid to those atoms.", "The values leave out spin–orbit coupling.", "The remaining notes are on the crystal's structure and ground state.", "r²SCAN puts the magnetic metals Cr, Fe and Co too low in energy beside many of their compounds, so one that has been made can seem unstable, most of all where that element is among its competing phases. r²SCAN puts grey tin, the reference for Sn, about 0.1 eV per atom too far below white tin, the metal (against the real difference in Mehl et al., arXiv:2010.07168). So a metal's formation energy can be about 0.1 eV too high for each Sn atom, as our fit to measured intermetallics also finds, with a wide scatter. That changes its energy above the hull only where elemental Sn is a competing phase.", "r²SCAN can choose the wrong magnetic order, or give one to a crystal that really has none."], "caution": "The crystal's structure or ground state is in some doubt; see the notes after the results.", "structure": {"cell": {"a": 6.318}, "sites": [["Hf", "4a", 0, 0, 0], ["Fe", "4c", 0.25, 0.25, 0.25], ["Ru", "4d", 0.75, 0.75, 0.75], ["Sn", "4b", 0.5, 0.5, 0.5]], "relaxed_in": "r²SCAN", "starting_structure": "a calculated one from the Open Quantum Materials Database"}, "values": {"mean_charges_e": {"Hf": 1.52, "Fe": -0.41, "Ru": -1.25, "Sn": 0.14}, "mean_basin_volumes_Å3": {"Hf": 12.8, "Fe": 14.0, "Ru": 19.1, "Sn": 17.1}}, "ground_state": {"method": "r²SCAN", "program": "our DFT code", "energy_above_hull_meV_per_atom": 101, "magnetic_order": "antiferromagnetic"}, "notes_on_the_results": {"notes": ["The remaining notes are on the crystal's structure and ground state.", "Calculated moments can open a gap as narrow as this crystal's in one that is really a metal, as r²SCAN's do in TaSe₂, though a real gap may also be wider."]}, "run_times": {"this_property": ["Our DFT code, r²SCAN single point with Bader charges, 2 runs (8 atoms, 864 k-points, spin-polarised): 27 to 48 s each on 16 vCPUs (AMD EPYC)."]}}